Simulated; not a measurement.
{"formula": "Ba4IrAg", "space_group": "C2/c", "property": "plasma frequency and Fermi velocity", "method": {"name": "r²SCAN", "program": "The DFT code and BoltzTraP2 26.3.1", "known_error": "In our tests on 28 metals, its plasma frequencies missed the measured ones by 13% in the median and were mostly too high, most of all in the magnets Fe and FeSn, at 1.7 and 2.6 times the measured."}, "notes": ["BoltzTraP2 interpolated the bands from 914 irreducible k-points. The sums over the Fermi surface are at 300 K, without spin–orbit coupling. The plasma frequency is Drude's, unscreened. All electrons are taken to have one mean free path λ, which isn't calculated. Correlations that make electrons heavier are left out."], "values": {"plasma_frequency_eV": 1.61, "rms_fermi_velocity_1e5_m_per_s": 3.3, "resistivity_times_mean_free_path_1e-16_ohm_m2": 66.2, "lowest_plasma_frequency_eV": 1.48, "highest_plasma_frequency_eV": 1.75, "resistivity_times_mean_free_path_along_best_axis_1e-16_ohm_m2": 60.1, "resistivity_times_mean_free_path_along_worst_axis_1e-16_ohm_m2": 71.7}, "structure": {"cell": {"a": 17.268, "b": 7.829, "c": 7.864, "beta": 113.46}, "sites": [["Ba", "8f", 0.1271, 0.0351, 0.0703], ["Ba", "8f", 0.139, 0.4644, 0.6529], ["Ir", "4c", 0.25, 0.25, 0], ["Ag", "4e", 0, 0.2596, 0.25]], "relaxed_in": "r²SCAN", "starting_structure": "a calculated one from the Alexandria database"}, "ground_state": {"method": "r²SCAN", "program": "dft", "energy_above_hull_meV_per_atom": 57, "magnetic_order": "none"}, "notes_on_the_results": {"notes": ["The plasma frequency is 1.75 eV at 4° from c, 1.58 along b and 1.48 at 4° from the normal to the bc plane, with a root mean square of 1.61. On their own k-mesh, these sums have 0.37 states per eV and atom at the Fermi level.", "The resistivity times λ is 60.1 × 10⁻¹⁶ Ω m² at 2° from c, 68.1 along b and 71.7 at 2° from the normal to the bc plane, with a harmonic mean of 66.2."]}, "run_times": {"this_property": ["r²SCAN single point with band energies, 7 runs (12 atoms, 96 k-points): from 21 s (bands at 53 k-points) to 1.9 min (bands at 914 k-points) on 16 vCPUs (Intel Xeon), summing to 6.1 min.", "BoltzTraP2, band interpolation and Boltzmann transport, 4 runs (12 atoms, 9 bands): from 3 s (53 irreducible k-points) to 5 s (914 irreducible k-points) on 4 vCPUs (Intel Xeon), summing to 14 s.", "Together these used 99 vCPU-minutes."]}}